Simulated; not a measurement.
{"material": "amorphous Cu₆₂Y₃₈", "nominal_atomic_percent": {"Cu": 62.0, "Y": 38.0}, "how_its_cells_were_made": "The learned potential PET-MAD-S 1.6 cooled 6 melts of about 100 atoms (starting temperature 1600 to 1800 K) at 12 to 14 K/ps, with its pressure corrected to DFT's, to 45% of their starting temperature, and then to 300 K in a few ps. VASP, in r²SCAN at one k-point, without spin, then relaxed each glass's atoms and volume at 0 K. So fast a quench leaves more disorder than a real glass has, and the composition may really crystallise or unmix.", "cell": "Number 4 of 6. One cell's values scatter about the glass's.", "atoms_in_the_cell": {"Cu": 62, "Y": 38}, "structure": {"method": "A learned potential's quench, relaxed in r²SCAN by VASP.", "cubic_cell_side_angstrom": 12.406, "positions_angstrom": {"Cu": [[6.27, 6.59, 2.7], [10.54, 5.03, 6.87], [5.2, 11.45, 2.24], [9.73, 11.34, 11.8], [4.29, 8.87, 5.65], [9.51, 3.89, 9.08], [12.07, 4.11, 8.69], [8.62, 6.56, 4.24], [0.32, 12.36, 2.96], [1.49, 5.88, 8.11], [5.25, 12.26, 12.18], [9.69, 7.06, 0.23], [7.41, 11.96, 10.98], [11.24, 6.46, 4.8], [5.5, 3.69, 6.48], [3.58, 7.45, 7.68], [3.34, 7.35, 10.33], [3.97, 5.09, 11.85], [4.34, 0.52, 4.42], [11.8, 1.94, 4.33], [1.92, 7.92, 2.49], [11.34, 9.51, 10.75], [10.47, 11.51, 2.22], [10.58, 6.57, 2.43], [9.51, 1.04, 3.74], [0.46, 1.13, 6.79], [1.4, 11.44, 7.74], [1.73, 10.33, 2.11], [6.81, 8.12, 4.65], [2.16, 3.58, 8.59], [2.38, 0.18, 11.69], [2.86, 3.67, 1.21], [3.76, 5.94, 2.38], [5.85, 10.09, 10.56], [7.01, 4.62, 4.08], [12.24, 9.4, 6.42], [6.24, 9.98, 0.55], [2.95, 7.06, 0.38], [1.13, 2.28, 0.15], [1.78, 1.26, 4.7], [1.04, 2.54, 2.71], [3.01, 12.22, 9.47], [10.48, 8.78, 8.48], [10.46, 9.45, 0.73], [6.13, 4.22, 10.98], [5.81, 7.95, 9.31], [6.86, 1.94, 12.0], [11.78, 7.05, 7.12], [11.31, 3.54, 11.06], [8.34, 5.51, 2.0], [8.96, 10.87, 4.0], [1.18, 10.9, 10.25], [8.18, 7.89, 8.44], [5.6, 1.45, 2.1], [7.51, 6.0, 9.83], [6.33, 8.36, 6.98], [8.15, 2.73, 2.09], [8.53, 12.28, 5.97], [3.13, 4.71, 6.57], [6.02, 0.36, 6.9], [11.35, 5.27, 0.37], [5.42, 12.39, 9.57]], "Y": [[8.49, 9.03, 10.94], [3.49, 1.49, 7.15], [8.67, 4.44, 11.91], [5.78, 4.1, 1.42], [11.29, 11.78, 5.31], [7.83, 5.37, 7.02], [0.57, 3.92, 5.96], [4.44, 8.8, 2.72], [9.55, 1.38, 10.68], [3.72, 3.34, 4.04], [4.29, 10.18, 8.1], [9.4, 8.65, 5.97], [3.35, 9.91, 11.98], [5.88, 7.14, 12.11], [12.36, 11.65, 0.19], [2.28, 10.86, 4.97], [0.66, 1.53, 9.69], [0.88, 5.31, 2.52], [4.61, 5.23, 8.91], [8.25, 8.63, 2.25], [2.92, 0.63, 1.94], [10.92, 2.2, 1.39], [11.81, 9.06, 3.29], [9.91, 4.11, 4.03], [10.1, 2.09, 7.05], [6.98, 1.91, 4.7], [4.95, 6.25, 5.21], [4.04, 2.25, 11.05], [11.09, 11.36, 8.75], [1.09, 8.57, 8.86], [6.94, 2.34, 8.83], [6.25, 10.83, 4.86], [7.89, 12.3, 1.45], [0.28, 7.94, 0.11], [1.7, 7.34, 5.38], [10.64, 6.38, 9.76], [1.38, 4.92, 11.08], [7.71, 10.99, 8.25]]}}, "density": {"method": "The volume that VASP's r²SCAN gave after the learned potential's quench.", "known_error": "Against 31 measured amorphous metals it was 3% high on average, and its root-mean-square error in a change was 9%.", "g_per_cm3": 6.36}, "resistivity": {"method": "Calculated by the Kubo–Greenwood formula, in r²SCAN without spin, by our plane-wave PAW DFT code, at 500 eV on a shifted 3×3×3 mesh. The formula's delta function is broadened to a half-width of 0.1 eV at 1/e of its height. The conductivity is averaged over the axes. The structure is VASP's relaxed one, with no thermal motion, so the temperature enters only by the Fermi function. Spin–orbit coupling, localisation beyond the cell, and a real sample's impurities, voids and surfaces are left out.", "known_error": "It narrowly missed our bar on 93 measured amorphous metals with under 40% of Mn, Fe and Co. It was about 10% low on average, and the root-mean-square error of the logarithm was 26% (32% among films), against 53% for one constant. By a split made afterwards, the 71 that are based on transition metals give 21% against 28%, with 83% of clearly different pairs in the right order, where our bar is 85%. All ten that measure over 300 µΩ cm came out at 0.4 to 0.7 of that. Only one of the 93 held nitrogen, and none was a boride or phosphide of an early transition metal.", "cautions": ["Some of these results are doubtful; see the notes after them."], "at_300_k_microohm_cm": 132.0, "at_other_broadenings_microohm_cm": {"0.05 eV": 132.0, "0.2 eV": 136.0, "0.4 eV": 145.0}, "notes_on_the_results": {"cautions": ["In this cell, the program found no broadening at which the conductivity is level at 300 K.", "Among the checked alloys that were calculated at 100 to 200 µΩ cm, one constant did as well as this method (22%), so a small difference from another such alloy may not be real."]}}, "density_of_states": {"method": "Our sums over the same levels, in r²SCAN without spin, by our plane-wave PAW DFT code, each broadened by exp(−x²/s²) with s = 0.15 eV, and counting both spins.", "known_error": "It wasn't checked against measurements. A measured Sommerfeld coefficient is larger than the bare one, by the electrons' coupling to vibrations and spins.", "at_the_fermi_level_per_ev_and_atom": 0.69}, "run_times": ["r²SCAN ground state and Kubo–Greenwood sums in our DFT code (100 atoms): 400 s on 16 vCPUs (AMD EPYC)."]}